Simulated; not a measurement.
{"formula": "Ba6AuN", "space_group": "P-31m", "property": "plasma frequency and Fermi velocity", "method": {"name": "r²SCAN+rVV10", "program": "The DFT code and BoltzTraP2 26.3.1", "known_error": "In our tests on 28 metals, its plasma frequencies missed the measured ones by 13% in the median and were mostly too high, most of all in the magnets Fe and FeSn, at 1.7 and 2.6 times the measured."}, "notes": ["BoltzTraP2 interpolated the bands from 88 irreducible k-points. The sums over the Fermi surface are at 300 K, without spin–orbit coupling. The plasma frequency is Drude's, unscreened. All electrons are taken to have one mean free path λ, which isn't calculated. Correlations that make electrons heavier are left out.", "These are the figures of the magnetic order that is given, and can change much with that order.", "The remaining notes are on the crystal's structure and ground state.", "r²SCAN+rVV10 can give a metal moments that are too large, or that the real one lacks, and can choose the wrong order."], "structure": {"cell": {"a": 7.754, "c": 7.679}, "sites": [["Ba", "6k", 0.2921, 0, 0.2881], ["Au", "1a", 0, 0, 0], ["N", "1b", 0, 0, 0.5]], "relaxed_in": "r²SCAN+rVV10", "starting_structure": "a calculated one from the Alexandria database"}, "values": {"plasma_frequency_eV": 1.8, "rms_fermi_velocity_1e5_m_per_s": 2.4, "resistivity_times_mean_free_path_1e-16_ohm_m2": 40.1, "lowest_plasma_frequency_eV": 1.52, "highest_plasma_frequency_eV": 2.26, "resistivity_times_mean_free_path_along_best_axis_1e-16_ohm_m2": 28.3, "resistivity_times_mean_free_path_along_worst_axis_1e-16_ohm_m2": 50.6, "spin_polarisation_of_current_percent": -20}, "ground_state": {"method": "r²SCAN+rVV10", "program": "dft", "energy_above_hull_meV_per_atom": 81, "magnetic_order": "ferromagnetic", "kind_of_order_is_decided_in_this_method": false}, "notes_on_the_results": {"notes": ["The plasma frequency is 1.52 eV in the ab plane and 2.26 along c, with a root mean square of 1.80.", "The resistivity times λ is 50.6 × 10⁻¹⁶ Ω m² in the ab plane and 28.3 along c, with a harmonic mean of 40.1.", "The mean plasma frequency is 1.14 eV for the majority spin and 1.39 eV for the minority spin, which add in squares. In these sums the two spins have 0.69 and 0.38 states per eV and atom, with root-mean-square velocities of 1.90 and 3.11 × 10⁵ m/s. With one relaxation time, the current's spin polarisation is 20%, in favour of the minority spin."]}, "run_times": {"this_property": ["r²SCAN+rVV10 single point with band energies, 3 runs (8 atoms, 7×7×7 k-mesh, spin-polarised): from 53 s (bands at 34 k-points) to 2.0 min (bands at 88 k-points) on 16 vCPUs (Intel Xeon), summing to 4.2 min.", "BoltzTraP2, band interpolation and Boltzmann transport, 2 runs (8 atoms, 13 bands): 3 s (34 irreducible k-points) and 3 s (88 irreducible k-points) on 4 vCPUs (AMD EPYC).", "Together these used 68 vCPU-minutes."]}}